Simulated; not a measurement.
{"property": "capture of carriers at a defect's level", "host": "monoclinic HfO₂", "formula": "HfO2", "space_group": "P2_1/c", "defect": "Sn on a site of Hf next to Sr on a site of Hf", "symbol": "Sn_Hf–Sr_Hf", "level": "(+1/0)", "series": ["Capture at the levels of Sn_Hf–Sr_Hf in monoclinic HfO₂", "Capture at the (+1/0) level of Sn_Hf in monoclinic HfO₂, alone and with a neighbouring defect", "Capture at the (+1/0) level of Sr_Hf in monoclinic HfO₂, alone and with a neighbouring defect"], "method": "Every value is calculated by DFT, and not measured, in our plane-wave PAW DFT code. Each is under its method's name: the screened hybrid HSE06; DD-r²SCAN, which is r²SCAN with a share of 1/ε∞ = 0.22 of unscreened exact exchange; the middle-range hybrid HISS; or plain r²SCAN, whose gap is too narrow. The cell has 144 sites, on r²SCAN's lattice, with one mean-value k-point and smooth cutoffs centred on 510 eV (HSE06 and HISS) and 540 eV (DD-r²SCAN and r²SCAN). Each charge's start came from a search of many sites, shapes and spins in r²SCAN and HSE06, on an earlier build. HSE06 relaxed those starts. To find two states that a downhill path joins, one charge's structure is then given the other charge and relaxed. Each method relaxed both states at those spins, and followed each along the line through the minima, with closed shells kept unpolarised. Lower electronic states were searched for at both minima's structures, and not at the other points. The points take a looser SCF tolerance than the default, which moved a test's energy by under 0.2 meV. Where the carrier leaves its orbital on the defect, the difference of the two curves is extended as a straight line. Levels have Kumagai and Oba's correction (Phys. Rev. B 89, 195205), and count from that method's own band edges. The ions beyond the cell are added, as a second vibration that a point charge displaces, to the relaxation energies, Huang–Rhys factors, light, barriers and cross-sections. Cross-sections follow Alkauskas, Yan and Van de Walle (Phys. Rev. B 90, 075202), on each method's anharmonic curves. All take HSE06's electron–phonon coupling with the bands within 26 meV of the edge, uncorrected for the cell's charge, and a point charge's Sommerfeld factor at HSE06's harmonic mean mass. That analysis is by our own code. There is no spin–orbit coupling, dispersion term, vibrational entropy or narrowing of the gap by vibrations.", "lab_check": {"result": "This kind missed most of the marks that were set before it was compared with measurements. Only its levels passed. The figures are HSE06's, mostly for Si, Ge and GaN, and no gate oxide or silicon nitride was checked.", "levels": "Passed in HSE06 and DD-r²SCAN, and missed in the other two. 55 of 57 were found, and missed by 0.13 eV on average (10% of the gap), and by up to 0.67. DD-r²SCAN's missed by 0.13, HISS's by 0.18 and r²SCAN's by 0.28. Differences within a host missed by 0.14 eV, which is 90% of their mean size, though those over 0.2 eV had the right sign in 93% of pairs. The only three in oxides (Ga₂O₃ and ZnO) were all about 0.4 eV too shallow (34 to 71% of their depth). HSE06's gaps of GaN and AlN are 8% too narrow, and the other hybrids' 5 to 16% too wide. Oxides' gaps may be further off.", "relaxation_energies": "Missed. 20 were too large by 0.17 eV on average (53% of the measured mean), as an offset and not a factor, and the other hybrids' were larger still. In GaN about 0.07 eV of that comes from how the measured ones are defined. Changes within a host were good to 28%, and those over 0.1 eV had the right sign in 96% of pairs. Ten phonon energies were 37% too low, largely as they leave out the ions beyond the cell.", "light": "Missed. All 16 energies were too low, by 0.45 eV on average (17%; DD-r²SCAN's missed by 12% and HISS's by 11%) and by up to 1.3 in ZnO, though changes over 0.2 eV within a host all had the right sign. Ten widths in GaN were within 11% on average, but their order was unreliable.", "cross_sections": "Missed badly. 30 of 44 got a value. The 16 that release under three times their relaxation energy were off by a median factor of 10, and by up to 10⁵. The other 14 were off by a median factor of about 6,000, and by up to 10¹⁰ or more, nearly all too low, as were all 7 at attractive centres.", "barriers": "Missed. The cross-sections' own had a value for only 11, which missed by 0.02 eV on average, or as much as their size. Of the 16 classical barriers on the curves, 8 were under 0.1 eV, and the rest were 0.12 to 2.3 eV. So a high barrier or a small cross-section here doesn't show that the real capture is slow."}, "known_error": "A random sample, of 69 levels of 25 defects, was repeated in HSE06 in a cell about twice as large, at one k-point. In gaps over 2 eV the levels moved by 0.3% of the gap on average, the relaxation energies by 1.5% of their mean and the barriers by 5% of theirs. In narrower gaps those were 1.3%, 7% and 27%, the last mostly in a few cases. Cross-sections typically moved under twofold, but at worst by over 10⁵ (in Ge). By the later, fuller set of those repeats, about one in nine distances between the minima, and one in seven Huang–Rhys factors, moved by 10% or more. Searching 26 crossings in all coordinates changed their barriers by about 20% of their mean, and lowered 5 by over 0.1 eV. In a small cell, VASP's HSE06 repeated 172 sums of the two relaxation energies to 0.3% of their mean in the wider gaps, and to 0.5% in the narrower. In one more it ended in another electronic state, and was 55% higher. A barrier that rests on an extended curve is rough. Searching 61 defects again, with three times the random moves, found a lower state at 7 of their 183 stable charges (4%).", "definitions": "Q is the mass-weighted distance along the straight line from the higher charge's minimum (x = 0) to the lower's (x = 1). A charge's relaxation energy is its energy at the other's structure above its own minimum. Its phonon energy is from the cell's curvature along Q about that minimum, and its Huang–Rhys factor counts the phonons in its relaxation. A barrier on the curves is the least classical energy at which the two states meet, with the carrier at its band's edge. Tunnelling or a crossing off the line can make a real activation energy far lower, and a repulsive centre's field adds to it. Marcus's is (released − λ)²/4λ, for the mean relaxation energy λ, where the two are within twofold. A capture is inverted if it releases more than the final charge's relaxation energy. Light's energies are vertical ones, between the level and that band's edge. They're given where they lie in the gap and both charges keep the carrier on the defect, and don't show that it glows. A width is at half height, for a Gaussian. It takes one vibration along the line for all those in the cell, and so is narrower than they would give wherever soft and stiff ones both take part. A cross-section is for direct capture by many phonons alone, into one final structure, and is the coefficient over √(3kT/m), with the density-of-states mass. It leaves out capture through excited or hydrogen-like states, other vibrations, Auger capture and light, so a real one can be far larger. The carrier is taken to be in its band, though many oxides trap holes by themselves. A host's atom between the sites, with an empty site beside it, has sometimes just swung aside by about 1 Å, with its bonds whole. A small v is a vacancy.", "notes_with_values_in_HSE06_unless_they_name_another_method": ["In this host HSE06 traps a hole with no defect, about 0.11 eV from its band's edge. So a defect binds one only by as much as its level is deeper than that.", "Some of these results are doubtful; see the notes after them."], "band_gap_eV": {"HSE06": 5.72, "DD-r²SCAN": 6.58, "HISS": 6.58, "r²SCAN": 4.59}, "level_above_valence_band_eV": {"HSE06": 0.49, "DD-r²SCAN": 0.95, "HISS": 0.99, "r²SCAN": -0.09}, "distance_between_the_minima_u½Å": {"HSE06": 3.04, "DD-r²SCAN": 3.07, "HISS": 3.35, "r²SCAN": 2.65}, "longest_move_of_an_atom_Å": {"HSE06": 0.3, "DD-r²SCAN": 0.22, "HISS": 0.17, "r²SCAN": 0.26}, "part_of_each_relaxation_energy_from_ions_beyond_the_cell_eV": 0.28, "states": [{"charge": 1, "net_spin_μB": 1, "structure_in_HSE06": "One O lies between the sites, with 1 O at 1.46 Å, 1 Sn at 2.05 Å, 2 Hf at 2.15 to 2.84 Å and 1 Sr at 2.79 Å. One Sn lies 0.41 Å from a 7-fold site of Hf, with 6 O at 1.98 to 2.15 Å. One Sr lies 0.32 Å from a 7-fold site of Hf, with 7 O at 2.30 to 2.79 Å.", "relaxation_is_a_rough_one_from_an_extended_curve_in": "HSE06, DD-r²SCAN, HISS and r²SCAN", "relaxation_energy_eV": {"HSE06": 0.97, "DD-r²SCAN": 1.19, "HISS": 1.37, "r²SCAN": 0.86}, "phonon_energy_meV": {"HSE06": 30, "DD-r²SCAN": 30, "HISS": 29, "r²SCAN": 22}, "Huang_Rhys_factor": {"HSE06": 27.0, "DD-r²SCAN": 34.0, "HISS": 41.0, "r²SCAN": 29.0}}, {"charge": 0, "net_spin_μB": 0, "structure_in_HSE06": "One O lies between the sites, with 1 O at 1.45 Å, 1 Sn at 2.05 Å, 2 Hf at 2.14 to 2.83 Å and 1 Sr at 2.80 Å. One Sn lies 0.41 Å from a 7-fold site of Hf, with 6 O at 1.98 to 2.14 Å. One Sr lies 0.32 Å from a 7-fold site of Hf, with 7 O at 2.26 to 2.80 Å.", "relaxation_energy_eV": {"HSE06": 1.43, "DD-r²SCAN": 1.41, "HISS": 1.45, "r²SCAN": 1.12}, "phonon_energy_meV": {"HSE06": 31, "DD-r²SCAN": 32, "HISS": 31, "r²SCAN": 31}, "Huang_Rhys_factor": {"HSE06": 40.0, "DD-r²SCAN": 39.0, "HISS": 42.0, "r²SCAN": 31.0}}], "electron_capture": {"reaction": "Sn_Hf–Sr_Hf(+1) + e⁻ → Sn_Hf–Sr_Hf(0)", "centre": "attractive", "energy_released_eV": {"HSE06": 5.23, "DD-r²SCAN": 5.63, "HISS": 5.59, "r²SCAN": 4.68}, "barrier_rests_on_an_extended_curve_in": "HSE06 and r²SCAN", "barrier_on_the_curves_eV": {"DD-r²SCAN": "over 2.5", "HISS": "over 2.5"}, "Marcus's_barrier_eV": {"HSE06": "over 2.5", "DD-r²SCAN": "over 2.5", "HISS": "over 2.5", "r²SCAN": "over 2.5"}, "emitted_light_eV": {"HSE06": 3.81, "DD-r²SCAN": 4.21, "HISS": 4.14, "r²SCAN": 3.56}, "its_width_at_0_K_eV": {"HSE06": 0.6, "DD-r²SCAN": 0.58, "HISS": 0.56, "r²SCAN": 0.59}, "doubts_on_the_cross_section": "In HSE06 the capture releases over three times its relaxation energy, where one vibration gives far too little, and other routes usually take over. An attractive centre often captures much faster through its hydrogen-like states.", "direct_multiphonon_cross_section_at_300_K_cm²": {"HSE06": "under 1e-24", "DD-r²SCAN": "under 1e-24", "r²SCAN": "under 1e-24"}, "in_HSE06": {"coupling_eV_per_u½Å": 0.0083, "coupling_taken_at": "Sn_Hf–Sr_Hf(+1)", "Sommerfeld_factor_at_300_K": 10.0}}, "hole_capture": {"reaction": "Sn_Hf–Sr_Hf(0) + h⁺ → Sn_Hf–Sr_Hf(+1)", "centre": "neutral", "energy_released_eV": {"HSE06": 0.49, "DD-r²SCAN": 0.95, "HISS": 0.99, "r²SCAN": -0.09}, "barrier_rests_on_an_extended_curve_in": "HSE06, DD-r²SCAN, HISS and r²SCAN", "barrier_on_the_curves_eV": {"HSE06": 0.09, "DD-r²SCAN": 0.01, "HISS": 0.03}, "Marcus's_barrier_eV": {"HSE06": 0.11, "DD-r²SCAN": 0.02, "HISS": 0.03, "r²SCAN": 0.3}, "absorbed_light_that_frees_the_carrier_eV": {"HSE06": 1.91, "DD-r²SCAN": 2.37, "HISS": 2.44, "r²SCAN": 1.02}, "doubts_on_the_cross_section": "A value over 1.4e-14 cm² passes what s-wave scattering allows at 300 K, so it only shows that the capture is very fast.", "direct_multiphonon_cross_section_at_300_K_cm²": {"HSE06": 3.9e-15, "DD-r²SCAN": 4.5e-14, "r²SCAN": 1.3e-18}, "its_range_among_the_hybrids_in_decades": 1.1, "in_HSE06": {"coupling_eV_per_u½Å": 0.047, "coupling_taken_at": "Sn_Hf–Sr_Hf(+1)", "Sommerfeld_factor_at_300_K": 1.0, "coefficient_at_300_K_cm³_per_s": 2.6e-08, "cross_section_cm²": {"150 K": 2.2e-15, "450 K": 5.6e-15}, "its_activation_energy_near_300_K_eV": 0.03}}, "agreement_between_methods": {"the_level_lies": {"in the gap's lower half": "HSE06, DD-r²SCAN and HISS", "outside the gap": "r²SCAN"}, "the_lower_barrier_on_the_curves_is": {"the hole's": "HSE06, DD-r²SCAN, HISS and r²SCAN"}, "the_electron's_capture_is": {"inverted": "HSE06, DD-r²SCAN, HISS and r²SCAN"}, "the_hole's_capture_is": {"not inverted": "HSE06, DD-r²SCAN, HISS and r²SCAN"}, "range_of_λ_among_the_hybrids_as_percent_of_its_mean": 16}, "atoms_in_HSE06": {"orbital_that_takes_the_carrier": "By Löwdin's projections at x = 0.5 and one k-point, which can make like atoms differ, it has 56% on O9 (mostly p) and 19% on O14 (mostly p), and 7% on the half of the atoms that is furthest from the defect.", "bonds_and_near_distances_that_change_most_Å_from_+1_to_0": ["O9–O14 2.36 → 2.73", "Hf2–O9 2.220 → 2.044", "O9–Hf3 2.062 → 1.946", "O15–Hf3 2.172 → 2.284", "O14–Hf4 2.192 → 2.109", "Hf2–O13 2.094 → 2.176", "O9–Sr1 2.337 → 2.255"], "columns": "atom | place at x = 0, in Å from the defect's middle | move to x = 1, in Å | moments at x = 0 and 1, in μB | Bader charges likewise", "nearest_atoms": ["O1 | -0.81 0.06 -0.56 | -0.01 0.00 0.00 | 0.00 0.00 | -0.75 -0.74", "Sn1 | -1.02 -1.52 0.73 | -0.01 0.00 0.00 | 0.00 0.00 | 2.61 2.61", "Sr1 | 1.66 1.17 0.09 | 0.00 -0.01 -0.01 | 0.03 0.00 | 1.63 1.62", "O2 | -2.08 0.02 -1.27 | -0.01 0.00 0.00 | 0.00 0.00 | -0.74 -0.75", "O3 | 0.82 -2.25 0.71 | -0.01 0.01 0.00 | 0.00 0.00 | -1.36 -1.36", "O4 | -2.12 -2.86 1.72 | 0.00 -0.01 0.00 | 0.00 0.00 | -1.39 -1.39", "O5 | -0.14 -0.47 2.23 | -0.01 0.00 0.01 | 0.00 0.00 | -1.36 -1.37", "O6 | -1.72 -2.58 -0.89 | 0.00 0.00 0.00 | 0.00 0.00 | -1.38 -1.39", "Hf1 | -0.54 1.05 -2.44 | -0.01 0.01 0.01 | 0.00 0.00 | 2.73 2.72", "O7 | -2.56 -0.18 1.42 | 0.00 -0.01 0.00 | 0.00 0.00 | -1.40 -1.40", "O8 | 2.69 -0.25 1.58 | 0.00 0.00 0.01 | 0.00 0.00 | -1.39 -1.39", "O9 | 0.76 3.26 0.60 | -0.10 -0.21 0.19 | 0.67 0.00 | -0.92 -1.35", "O11 | 3.07 -0.30 -1.21 | 0.02 -0.02 -0.01 | 0.01 0.00 | -1.39 -1.40", "O12 | 0.31 2.03 3.25 | -0.03 0.00 0.11 | 0.02 0.00 | -1.36 -1.36", "Hf2 | 1.48 3.61 2.67 | -0.04 -0.06 -0.06 | 0.01 0.00 | 2.77 2.77", "Hf3 | -1.15 4.02 0.45 | 0.14 -0.02 0.02 | -0.01 0.00 | 2.75 2.74", "O13 | 2.12 5.05 4.05 | -0.01 -0.01 -0.01 | 0.00 0.00 | -1.41 -1.41", "O14 | 0.20 5.40 -0.23 | -0.05 0.12 -0.03 | 0.22 0.00 | -1.23 -1.36", "O15 | -2.15 5.05 -1.18 | -0.01 0.00 -0.02 | 0.00 0.00 | -1.41 -1.41", "Hf4 | -0.54 6.10 -2.17 | 0.00 0.01 0.01 | 0.01 0.00 | 2.77 2.76"]}, "curves_in_HSE06": {"columns": "x | Q in u½Å | the cell's energy in eV above its own minimum, of Sn_Hf–Sr_Hf(+1) | of Sn_Hf–Sr_Hf(0). Brackets mark a point that the curve leaves out, as one charge's electrons are changing their state there or before it, and a dash one that wasn't obtained.", "points": ["-1.53 | -4.64 | 2.617 | (7.646)", "-1.14 | -3.47 | 1.412 | 5.482", "-0.76 | -2.32 | 0.612 | 3.674", "-0.39 | -1.20 | 0.157 | 2.263", "0.00 | 0.00 | 0.000 | 1.144", "0.25 | 0.76 | 0.058 | 0.636", "0.50 | 1.52 | 0.218 | 0.279", "0.75 | 2.28 | 0.428 | 0.069", "1.00 | 3.04 | (0.523) | 0.000", "1.36 | 4.12 | (0.656) | 0.134", "1.75 | 5.33 | (1.088) | 0.591", "2.17 | 6.59 | (1.857) | 1.391", "2.61 | 7.94 | (3.023) | 2.592"]}, "host_crystal": {"primitive_cell_Å": ["5.1136 0.0000 -0.0068", "0.0000 5.1816 0.0000", "-0.8647 0.0000 5.2237"], "supercell_matrix": [[-1, 2, -1], [1, 2, 1], [2, -1, -1]], "nearest_image_Å": 12.4, "means_over_directions_in_r²SCAN": {"optical_permittivity": 4.55, "static_permittivity": 17.6, "mean_longitudinal_optical_phonon_meV": 83}, "masses_of_one_band_and_valley_in_HSE06": {"electron": {"density_of_states": 1.6, "harmonic_mean": 1.3}, "hole": {"density_of_states": 3.1, "harmonic_mean": 2.7}}}, "notes_on_the_results": {"notes_with_values_in_HSE06_unless_they_name_another_method": ["In HISS an atom ended over 0.25 Å from its start, so the values are for another structure than HSE06's.", "In r²SCAN the level lies outside the gap, so one of the two charges would give up its carrier to a band.", "With no defect, this host traps two holes in HSE06 as an O–O bond, and this level is little deeper than that, if at all. "]}, "run_times": ["HSE06 relaxation and search for lower electronic states in our DFT code, 3 runs (144 atoms): 33 to 38 s each on one H100.", "HSE06 in our DFT code: both charges' relaxations, the points of both curves, and the searches for lower electronic states (144 atoms): 287 s on one H100.", "HSE06 relaxation of the perfect supercell, and band edges in the primitive cell, in our DFT code (144 atoms): 19 s on one H200.", "HSE06 electron–phonon couplings with the band edges in our DFT code (144 atoms): 130 s on one H100.", "DD-r²SCAN in our DFT code: both charges' relaxations, the points of both curves, and the searches for lower electronic states (144 atoms): 333 s on one H100.", "DD-r²SCAN relaxation of the perfect supercell, and band edges in the primitive cell, in our DFT code (144 atoms): 17 s on one H200.", "HISS in our DFT code: both charges' relaxations, the points of both curves, and the searches for lower electronic states (144 atoms): 380 s on one H100.", "HISS relaxation of the perfect supercell, and band edges in the primitive cell, in our DFT code (144 atoms): 49 s on one H200.", "r²SCAN in our DFT code: both charges' relaxations, the points of both curves, and the searches for lower electronic states (144 atoms): 1,183 s on 32 vCPUs (Intel Xeon 6975P-C).", "r²SCAN relaxation of the perfect supercell, and band edges in the primitive cell, in our DFT code (144 atoms): 20 s on 32 vCPUs (AMD EPYC)."]}